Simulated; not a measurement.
{"formula": "TiV2Au", "space_group": "Ama2", "property": "magnetic moments under pressure", "method": {"name": "r²SCAN, from cells of slightly less and more volume with the shape and atoms relaxed, at 0 K", "program": "dft", "known_error": "In our tests of r²SCAN on three strongly magnetic metals, the net moment's fall with pressure was within 12% of the measured one in two of them, but three times too small in YFe₂, and in 29 crystals whose d ln m/d ln V was 1 or more, another meta-GGA found no magnetic order in half, and typically differed by a factor of two in the rest."}, "notes": ["r²SCAN can give V, Cr or Mn moments that are too large, or that the real metal lacks, and may then make it far too soft. In one test, on ten metals in which a third or more of the atoms were of those elements and had at least 1 μB, three bulk moduli were 24 to 43% below the measured ones, and the rest within 18%.", "The values leave out spin–orbit coupling.", "The remaining notes are on the crystal's structure and ground state.", "r²SCAN can give a metal moments that are too large, or that the real one lacks, and can choose the wrong order."], "caution": "The crystal's structure or ground state is in some doubt; see the notes after the results.", "values": {"log_moment_slope_with_log_volume": 3.73, "hydrostatic_bulk_modulus_GPa": 148}, "structure": {"cell": {"a": 4.937, "b": 7.052, "c": 6.985}, "sites": [["Ti", "4b", 0.25, 0.1297, 0], ["V", "4a", 0, 0, 0.3873], ["V", "4b", 0.25, 0.3827, 0.2502], ["Au", "4b", 0.25, 0.256, 0.6278]], "relaxed_in": "r²SCAN", "starting_structure": "a calculated one from the Open Quantum Materials Database"}, "ground_state": {"method": "r²SCAN", "program": "dft", "energy_above_hull_meV_per_atom": 14, "magnetic_order": "antiferromagnetic", "kind_of_order_is_decided_in_this_method": false}, "notes_on_the_results": {"notes": ["With 2% less and more volume (steps of 0.02 in ln V), and the shape and atoms relaxed, in the same magnetic order, the pressure changes by +3.13 and −2.77 GPa, which is a bulk modulus of 148 GPa. Each 1% of volume changes a by 0.29%, b by 0.35% and c by 0.35%.", "The integral of the spin density's size, which is 0.81 μB per atom, changes by −7.33% when squeezed and by +7.58% when stretched, so d ln m/d ln V is 3.73.", "The remaining notes are on the crystal's structure and ground state.", "The magnetic order is undecided, since the lowest states are too close to rank with confidence."]}, "run_times": {"this_property": ["r²SCAN relaxation in a fixed cell, 9 runs (8 atoms, 700 k-points, spin-polarised): from 76 s (2 steps) to 6.5 min (4 steps) on 16 vCPUs, summing to 27 min."]}}